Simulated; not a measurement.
{"formula": "Rb3Au3As2", "space_group": "R-3m", "property": "relaxed structure and formation energy", "method": {"name": "r²SCAN+rVV10", "program": "dft"}, "notes": ["A learned potential took the relaxation's first steps, and DFT finished it. No distortion of lower symmetry was looked for, except any that an order of spins or orbitals brings, so the crystal may be unstable against one.", "The values with spin–orbit coupling rest on a further run, with no atom moved. All the others leave it out.", "The hull is built from a list of measured and predicted phases of these elements, in the same method. Most of those were relaxed by a learned potential and then loosely by DFT, which in a few left the potential's cell as it was.", "In our tests the cohesive energies of 22 transition metals missed by 0.4 eV per atom on average, and a compound carries its elements' errors in proportion.", "A label such as Rb1 counts that element's sites, in the structure's order.", "The formation energy is relative to bcc Rb, fcc Au and grey As.", "Our list of phases has no other structure of this formula, so none was compared.", "The gap in r²SCAN+rVV10 is typically 20 to 30% too narrow, by our tests.", "With spin–orbit coupling a gap in r²SCAN+rVV10 is usually too narrow, so it needn't be nearer the real one than the gap without."], "structure": {"cell": {"a": 6.266, "c": 20.596}, "sites": [["Rb", "3a", 0, 0, 0], ["Rb", "6c", 0, 0, 0.4149], ["Au", "9d", 0.5, 0, 0.5], ["As", "6c", 0, 0, 0.2506]], "relaxed_in": "r²SCAN+rVV10", "before_relaxation": {"source": "a calculated one, made by putting other elements into a structure from the Materials Project or the Crystallography Open Database and relaxing it with the learned potential PET-OMat", "space_group": "R-3m", "cell": {"a": 6.62, "c": 20.53}, "sites": [["Rb", "3a", 0, 0, 0], ["Rb", "6c", 0, 0, 0.4133], ["Au", "9d", 0.5, 0, 0.5], ["As", "6c", 0, 0, 0.2463]]}}, "values": {"formation_energy_eV_per_atom": -0.547, "energy_above_hull_meV_per_atom": 0, "cohesive_energy_eV_per_atom": 3.05, "band_gap_eV": 1.39, "gap_is_direct": false, "least_direct_gap_eV": 1.54, "density_g_per_cm3": 7.09, "volume_Å3_per_atom": 29.18, "magnetic_order": "none", "formation_energy_with_spin_orbit_eV_per_atom": -0.538, "band_gap_with_spin_orbit_eV": 1.27, "least_direct_gap_with_spin_orbit_eV": 1.27, "dimensions_of_bonding": 3, "is_polar": false, "nearest_neighbours_Å": {"Au–As": 2.5, "Rb–As": 3.38, "Rb–Au": 3.59}, "neighbours": {"Rb1": "6 Au at 3.88 Å, 6 Rb at 3.99 Å and 6 As at 4.00 Å", "Rb2": "4 As (1 at 3.38 and 3 at 3.62 Å), 4 Rb (1 at 3.50 and 3 at 3.99 Å) and 6 Au at 3.59 Å", "Au": "2 As at 2.50 Å (180° apart), 4 Au at 3.13 Å and 6 Rb (4 at 3.59 and 2 at 3.88 Å)", "As": "3 Au at 2.50 Å and 7 Rb (1 at 3.38, 3 at 3.62 and 3 at 4.00 Å)"}, "lowest_mixture_of_other_formulas": [{"formula": "Rb2Au3As2", "space_group": "C2/m", "share_of_atoms": 0.477, "formation_energy_eV_per_atom": -0.425, "structure_is_from": "Alexandria"}, {"formula": "Rb2AuAs", "space_group": "Cmcm", "share_of_atoms": 0.455, "formation_energy_eV_per_atom": -0.584, "structure_is_by_analogy": true}, {"formula": "RbAu5", "space_group": "P6/mmm", "share_of_atoms": 0.068, "formation_energy_eV_per_atom": -0.181, "structure_is_from": "the Materials Project"}], "energy_above_that_mixture_meV_per_atom": -66}, "notes_on_the_results": {"notes": ["The relaxed crystal is itself among the listed phases, one built by analogy with a form of Rb₃Au₃Sb₂.", "No moments survive from a start with parallel spins.", "The band gap is indirect, from the zone-boundary point k = (0, 0.5, 1) to the zone-boundary point k = (0, 0, 1.5). The least direct gap lies at the zone-boundary point k = (0, 0, 1.5). Here k is in the reciprocal axes of the conventional cell."], "on_the_method": {"known_error": "On compounds with a large volume per atom in our tests, it missed measured formation enthalpies by 0.06 eV per atom and volumes by 1.7% on average. Its competing phases and elements may have used any of our builds. Put on one zero, their energies agreed within 0.13 meV per atom in nine of ten, but about one magnetic run in fifty ended in another state."}}, "run_times": {"relaxation_and_ground_state": ["r²SCAN+rVV10 single point, 3 runs (8 atoms): from 10 s (50 k-points, spin-polarised) to 10 s (25 k-points) on 4 vCPUs, summing to 30 s.", "r²SCAN+rVV10 relaxation (8 atoms, 50 k-points, 5 steps): 12 s on 4 vCPUs (Intel Xeon).", "r²SCAN+rVV10 single point with band energies, 2 runs (8 atoms, 50 k-points): 12 s (bands at 35 k-points) and 14 s (bands at 49 k-points) on 4 vCPUs (AMD EPYC).", "r²SCAN+rVV10+SOC single point with band energies (8 atoms, 25 k-points, bands at 8 k-points): 12 s on 4 vCPUs (AMD EPYC).", "r²SCAN+rVV10+SOC single point with band energies (8 atoms, 25 k-points, with a search for the band edges over many further k-points): 6 s on 16 vCPUs (AMD EPYC).", "Together these used 6.9 vCPU-minutes."]}}